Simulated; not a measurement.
{"formula": "Ba2Pd4AgIn3", "space_group": "P-4m2", "property": "Bader charges", "method": {"name": "r²SCAN, with Bader's analysis of the density", "program": "our DFT code", "known_error": "In our tests on over 100 crystals, our DFT code's and VASP's mean charges of an element differed by 0.01 e in the median, and by about 0.3 e at most, in perchlorates, where our DFT code's match a calculation with all the electrons."}, "notes": ["Sites are numbered by element in the order of the structure's list, and are given only where an element's atoms differ by 0.05 e or more.", "A Bader charge is not an oxidation state: in a salt it's usually smaller, and in an alloy it also counts how the atoms share the space.", "Our own script averages the atoms' charges, and gives any maximum of the density on a bond between two like atoms of a non-metal or metalloid to those atoms.", "Electrons between the atoms, as in an electride, count as an atom's unless the density has a maximum there."], "values": {"mean_charges_e": {"Ba": 1.3, "Pd": -0.8, "Ag": -0.22, "In": 0.27}, "charges_of_unlike_sites_e": {"Pd1": -0.78, "Pd2": -0.77, "Pd3": -0.82}, "mean_basin_volumes_Å3": {"Ba": 26.8, "Pd": 24.9, "Ag": 22.7, "In": 22.6}}, "structure": {"cell": {"a": 4.771, "c": 10.694}, "sites": [["Ba", "2g", 0, 0.5, 0.2469], ["Pd", "1a", 0, 0, 0], ["Pd", "1b", 0.5, 0.5, 0], ["Pd", "2g", 0, 0.5, 0.6308], ["Ag", "1c", 0.5, 0.5, 0.5], ["In", "1d", 0, 0, 0.5], ["In", "2g", 0, 0.5, 0.8834]], "relaxed_in": "r²SCAN", "starting_structure": "a calculated one from the Alexandria database"}, "ground_state": {"method": "r²SCAN", "program": "our DFT code", "energy_above_hull_meV_per_atom": 49, "magnetic_order": "none"}, "run_times": {"this_property": ["Our DFT code, r²SCAN single point with Bader charges (10 atoms, 384 k-points): 46 s on 4 vCPUs (AMD EPYC)."]}}